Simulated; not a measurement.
{"series": "Impurities in place of the oxide's cation in the middle of the oxide, in a stack of monoclinic HfO₂(010) between W(110) electrodes, by the element", "what_changes": "the element", "about": "These values are gathered from the members' own records, and the series may have further members that aren't given here. A pair of members is compared in the methods that have both. The methods disagree on it if two put it in opposite orders, each by more than any stated margin, and it's otherwise too close to tell if one is within that margin. Signs are counted likewise. A percentage is null where the mean size is within the margin. Agreement between methods doesn't show that they're right.", "quantities": [{"quantity": "the formation energy at the electrode's Fermi level, with atoms from their elements, in eV", "methods_and_checks": ["Plane-wave PAW DFT, with waves that fade out about a cutoff of 510 eV and end at 561, a shifted 2×2×1 k-mesh and 0.2 eV of Gaussian smearing, extrapolated to none. The meta-GGA r²SCAN relaxed all the atoms, and so did the screened hybrid HSE06 for a defect that was put over 3.5 Å into the oxide. The other values, with the meta-GGA LAK's and the GGA PBEsol's, are single points on r²SCAN's structures. Each functional's last run had a search for lower electronic states, and a free spin unless a note says otherwise. A hybrid gives the oxide the widest gap of these, and is the least suited to the metal. Against 10 measured barriers for electrons, in stacks with stoichiometric interfaces, HSE06 was 1.34 eV off on average (42% of their size), mostly too low. That failed our check, as it did no better between like cases than predicting no change. Against 8 measured barriers for electrons, in stacks with oxidised interfaces, HSE06 was 0.80 eV off on average (25% of their size), mostly too low. That failed our check, as it did no better between like cases than predicting no change. A defect's shift of the barrier had the measured sign in 9 of 9 cases in HSE06, as a median over sites, though 7 of those medians were under 0.1 eV. No formation energy or size of a shift was checked. The cell is neutral, so any charge on the defect comes from the electrodes, whose Fermi level sets it. Every value is for this cell's 9.4 × 10¹³ defects per cm², with no correction to a lone defect. Inside the oxide that density favours smaller charges, lowers a positive defect's levels and raises a negative one's. No value has vibrations or temperature. The site lies 10.4 Å from the electrode's outer plane at interface 1, in the monoclinic HfO₂, where Hf159 had seven O."], "members": [{"member": "Al", "note": "Its charge state is −1 in HSE06, LAK and r²SCAN.", "HSE06": 2.3, "LAK": 2.19, "r²SCAN": 2.21}, {"member": "La", "note": "Its charge state is −1 in HSE06, LAK and r²SCAN.", "HSE06": 1.2, "LAK": 1.6, "r²SCAN": 1.18}], "agreement": {"margin": 0.05, "all methods": {"on_each_member's_sign": {"agree": 2, "disagree": 0}, "on_each_pair's_order": {"agree": 1, "disagree": 0}}, "LAK against HSE06": {"on_each_member's_sign": {"agree": 2, "disagree": 0}, "on_each_pair's_order": {"agree": 1, "disagree": 0}, "mean_difference": 0.145, "mean_absolute_difference_as_percent_of_the_mean_size": 14.6, "mean_absolute_difference_in_changes_between_members_as_percent_of_their_mean_size": 46.4}, "r²SCAN against HSE06": {"on_each_member's_sign": {"agree": 2, "disagree": 0}, "on_each_pair's_order": {"agree": 1, "disagree": 0}, "mean_difference": -0.055, "mean_absolute_difference_as_percent_of_the_mean_size": 3.1, "mean_absolute_difference_in_changes_between_members_as_percent_of_their_mean_size": 6.4}}}]}